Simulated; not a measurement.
{"material": "amorphous Sb₃₉Te₆₁", "family": "selector and phase-change alloys", "design": {"base": "Te", "second": "Sb", "second_percent": 39, "third": null, "third_percent": 0, "fourth": null, "fourth_percent": 0}, "nominal_atomic_percent": {"Sb": 39.0, "Te": 61.0}, "method": "One cell of this glass, which learned potentials quenched from the melt and DFT then relaxed. One cell's values scatter about the glass's. The melts were cooled under a load, which was chosen to bring six trial glasses near their measured densities. So fast a quench leaves more disorder than a real glass has, and the composition may really crystallise or unmix. The cells were relaxed in r²SCAN+rVV10 at one k-point, without spin, first by VASP and then more tightly by our DFT code, which moved this cell's atoms by up to 0.05 Å. The density, the neighbours, the spectrum and HSE06's levels are our DFT code's, of the cells as it left them. The moduli, the formation energy and any dielectric constant are VASP's, of the cells as VASP had left them. A cell counts as relaxed if no force is over 0.15 eV/Å. A learned potential proposes how the ions follow a strain or a field, and directions in which it slides are pinned. That can leave one cell's modulus a fifth too high. The moduli are Voigt's averages, an upper bound. Neighbours are counted within 0.4 Å of the sum of their covalent radii but not across four-membered rings, and their means are over the atoms. The mean bond length averages each kind of bond's median. The formation energy is from the elements' crystals and molecules, whose runs had their own cutoff and k-meshes, with no correction. The electrons' responses are plain r²SCAN's. The spectrum is our DFT code's, of independent electrons on a 2×2×2 mesh, with the empty bands raised by HSE06's shift. Tauc's line is fitted where α is 100,000 to 400,000 per cm. The index is at 1550 nm, from that spectrum alone. The index leaves out the defects' absorption, below the Tauc gap or under 0.25 eV in r²SCAN. From that cut up to the foot of the range of Tauc's fit, or to 0.2 eV above the cut if that is higher, ε₂ is capped by a curve of Tauc's form, (1 − cut/E)², which is scaled to meet the spectrum there, so that ε₂ falls to zero with no step. That shape is a choice. The cut, and the share of ε₂ that the cap keeps, are the whole glass's. A nearly gapless cell's index can be a fifth from the others'. The gap between a cell's HSE06 levels is left out where its gap at Γ in r²SCAN+rVV10 is under 0.25 eV, as such a cell may have a lower state with spin.", "check_against_measurements": {"summary": "Against measurements on chalcogenide films and glasses, this method's mean error, and its root-mean-square error in a change, were: density 3% low and 4% (32 cases, and 1 with no value); Young's modulus 14% low and 20% (32 cases); index 7% high and 11% (18 cases); dielectric constant κ 4% high and 24% (8 cases, and 2 with no value); Tauc gap 22% low and 29% (27 cases). Over amorphous materials of all sorts, they were 1% high and 2% for 50 bond lengths, and 1% high and 13% for 53 coordination numbers. Between like materials the Tauc gap did no better than predicting no change. There were too few cases to judge dielectric constant κ. No formation energy or thermal conductivity was compared. The check didn't have the cap on the spectrum, or our DFT code's relaxation, spectra and levels, so the errors with those are untested.", "properties": {"density": {"bar": "met", "least_change_taken_as_resolved": "10%"}, "Young's modulus": {"bar": "missed, with an error in a change of 20%, against a bar of 13% and 44% for predicting no change", "least_change_taken_as_resolved": "22%"}, "refractive index": {"bar": "missed, with an error in a change of 11%, against a bar of 3.5% and 22% for predicting no change", "least_change_taken_as_resolved": "13%"}, "mean bond length": {"bar": "missed, with an error in a change of 2.7% among films, against a bar of 2% and 22% for predicting no change", "least_change_taken_as_resolved": "4%"}, "mean coordination number": {"bar": "missed, with an error in a change of 13% (15% among films), against a bar of 10% and 69% for predicting no change", "least_change_taken_as_resolved": "17%"}}, "failed": {"Tauc gap, between like materials": "an error in a change of 29%, against a bar of 9% and 24% for predicting no change"}}, "atoms_in_the_cell": {"Sb": 40, "Te": 62}, "density_g_per_cm3": 5.857, "youngs_modulus_gpa": null, "mean_coordination": 2.471, "mean_bond_length_angstrom": 2.866, "formation_energy_ev_per_atom": 0.016, "refractive_index": 4.838, "tauc_gap_ev": 0.732, "bulk_modulus_gpa": null, "shear_modulus_gpa": null, "hse06_gap_between_levels_at_gamma_ev": null, "failures": ["It gave no response to a field. As VASP had left it, its gap in r²SCAN is under 0.25 eV, which is too narrow for a finite field."], "structure_from_the_learned_potential": {"cubic_cell_side_angstrom": 15.115, "positions_angstrom": {"Sb": [[6.416, 0.926, 14.86], [13.669, 1.878, 14.33], [6.398, 5.385, 2.614], [2.072, 1.262, 8.868], [3.08, 13.056, 3.194], [0.999, 10.294, 1.702], [12.124, 3.716, 7.662], [0.758, 5.291, 15.044], [2.306, 5.291, 9.34], [9.829, 7.196, 2.835], [4.589, 11.05, 6.359], [10.552, 0.549, 4.609], [1.673, 13.72, 10.272], [3.057, 9.509, 9.958], [3.751, 2.558, 2.58], [11.408, 4.97, 14.414], [10.755, 10.179, 12.231], [13.91, 10.807, 10.279], [14.402, 12.665, 14.225], [6.903, 14.564, 8.41], [8.732, 15.088, 10.623], [10.528, 14.385, 14.355], [0.453, 2.995, 3.632], [5.43, 8.969, 11.588], [14.036, 5.538, 2.205], [12.953, 8.929, 4.123], [7.604, 10.402, 14.364], [7.849, 11.103, 10.514], [12.994, 0.183, 10.324], [7.388, 5.663, 13.679], [11.672, 7.153, 9.288], [3.801, 8.397, 0.187], [7.112, 9.721, 3.457], [14.609, 14.347, 5.247], [8.642, 4.694, 9.842], [9.278, 13.06, 2.256], [3.712, 5.382, 5.288], [13.47, 10.59, 6.52], [4.827, 1.137, 9.698], [4.613, 3.03, 11.966]], "Te": [[3.671, 0.774, 13.599], [7.796, 13.669, 12.846], [9.637, 12.852, 9.057], [8.671, 7.105, 11.614], [11.73, 6.472, 4.816], [12.216, 7.278, 0.785], [5.22, 3.508, 0.35], [2.401, 14.015, 7.155], [11.293, 4.088, 10.488], [0.158, 9.29, 8.248], [13.841, 6.066, 7.832], [4.6, 6.536, 13.034], [5.962, 3.135, 4.328], [4.51, 8.294, 7.619], [1.056, 8.532, 14.517], [0.348, 7.737, 3.53], [2.159, 7.652, 6.218], [0.824, 11.805, 4.641], [0.946, 0.209, 3.001], [7.051, 8.154, 0.908], [9.136, 0.777, 1.333], [13.255, 2.292, 5.072], [14.253, 13.391, 8.529], [4.345, 13.938, 11.716], [4.038, 10.147, 3.648], [2.129, 12.697, 0.408], [13.88, 4.898, 12.989], [1.858, 3.406, 6.079], [0.031, 0.026, 12.246], [13.108, 14.641, 0.806], [12.207, 3.156, 1.332], [11.245, 9.784, 8.05], [3.116, 5.811, 2.548], [13.029, 8.559, 12.049], [11.029, 1.542, 12.752], [8.394, 2.226, 7.742], [1.102, 11.13, 11.931], [7.647, 2.96, 12.598], [1.748, 3.382, 11.332], [10.014, 10.178, 3.455], [8.219, 13.905, 4.733], [12.112, 12.668, 12.225], [7.366, 7.159, 4.772], [6.756, 12.27, 1.199], [10.374, 10.221, 15.022], [13.411, 10.854, 1.156], [5.477, 3.426, 7.817], [4.729, 14.192, 5.668], [9.079, 4.344, 2.175], [12.144, 13.247, 4.405], [7.446, 10.875, 6.363], [5.176, 5.341, 9.891], [9.64, 6.033, 7.532], [5.165, 0.059, 2.222], [1.198, 2.506, 0.315], [1.573, 7.358, 11.087], [4.388, 10.661, 13.624], [10.801, 0.639, 7.469], [7.737, 9.014, 8.556], [9.18, 3.55, 4.946], [14.219, 2.496, 9.2], [5.432, 12.177, 9.383]]}}, "structure_relaxed_by_dft": {"cubic_cell_side_angstrom": 15.36, "positions_angstrom": {"Sb": [[6.731, 1.047, 15.138], [14.013, 2.33, 13.961], [6.772, 5.129, 2.603], [2.24, 1.009, 8.703], [2.963, 12.945, 3.161], [0.464, 10.528, 1.788], [12.391, 3.737, 7.984], [0.943, 5.543, 0.076], [2.418, 5.468, 9.255], [10.023, 7.154, 2.898], [5.409, 11.022, 6.541], [10.806, 0.621, 4.853], [1.808, 13.867, 10.305], [2.934, 9.699, 10.287], [3.856, 2.368, 2.422], [11.983, 5.884, 14.078], [10.798, 10.341, 12.443], [14.076, 10.901, 10.318], [14.307, 12.953, 14.276], [6.851, 14.844, 8.113], [8.252, 0.078, 11.513], [10.558, 14.406, 14.625], [0.439, 2.937, 3.748], [5.156, 9.21, 12.164], [14.258, 5.58, 2.181], [13.283, 8.864, 4.203], [7.574, 10.449, 14.763], [7.128, 11.499, 10.8], [13.461, 0.175, 10.294], [7.26, 6.127, 13.937], [11.802, 7.333, 9.41], [3.696, 8.658, 0.545], [7.259, 9.76, 3.628], [14.881, 14.649, 5.287], [8.821, 4.95, 10.264], [9.62, 13.206, 2.412], [3.985, 5.325, 5.365], [13.705, 10.63, 6.519], [4.971, 1.24, 9.652], [4.802, 3.193, 12.009]], "Te": [[4.114, 0.903, 13.67], [7.629, 13.781, 13.725], [9.203, 13.261, 9.914], [8.716, 7.373, 11.839], [11.898, 6.541, 4.909], [12.661, 7.585, 0.903], [5.107, 3.555, 0.16], [2.838, 14.461, 6.734], [11.497, 4.241, 10.79], [0.104, 9.342, 8.316], [13.908, 6.174, 7.881], [4.5, 6.605, 13.122], [6.077, 2.875, 4.157], [5.12, 8.447, 7.748], [0.914, 8.763, 14.92], [0.376, 7.482, 3.76], [2.687, 7.607, 6.585], [0.813, 12.027, 4.825], [0.794, 0.215, 2.925], [7.008, 8.315, 1.195], [9.454, 0.562, 1.461], [13.555, 2.324, 5.303], [14.572, 13.577, 8.574], [4.33, 14.125, 11.878], [3.587, 10.038, 3.029], [1.768, 12.809, 0.593], [14.602, 5.399, 13.118], [1.976, 3.436, 6.114], [0.264, 15.286, 12.186], [13.289, 15.276, 0.224], [12.085, 3.512, 0.303], [11.558, 10.079, 8.287], [3.396, 5.779, 2.666], [13.155, 8.861, 12.345], [10.574, 1.134, 12.725], [8.731, 1.886, 8.261], [1.194, 11.215, 11.989], [8.041, 3.533, 13.278], [2.079, 3.399, 11.309], [10.085, 10.051, 3.623], [8.561, 14.063, 4.868], [12.158, 12.868, 12.26], [7.619, 6.98, 4.706], [7.044, 12.279, 1.538], [10.378, 10.279, 15.215], [13.242, 11.466, 1.069], [5.677, 3.491, 7.924], [5.345, 14.984, 5.667], [9.498, 4.106, 2.759], [12.43, 13.502, 4.575], [8.187, 11.002, 6.907], [5.245, 5.547, 9.795], [9.59, 6.358, 7.892], [5.145, 15.197, 1.888], [1.034, 2.609, 0.047], [1.509, 7.386, 11.09], [4.276, 10.914, 14.257], [11.01, 0.326, 7.702], [8.038, 9.334, 9.178], [9.268, 3.303, 5.467], [14.565, 2.63, 9.421], [5.008, 12.384, 9.049]]}}, "structure_as_vasp_had_left_it": {"cubic_cell_side_angstrom": 15.361, "positions_angstrom": {"Sb": [[6.735, 1.043, 15.127], [14.021, 2.328, 13.978], [6.756, 5.135, 2.605], [2.226, 1.014, 8.7], [2.959, 12.997, 3.147], [0.505, 10.523, 1.803], [12.402, 3.728, 7.958], [0.964, 5.559, 0.079], [2.402, 5.479, 9.241], [10.015, 7.152, 2.898], [5.414, 11.017, 6.525], [10.797, 0.641, 4.848], [1.794, 13.857, 10.305], [2.935, 9.708, 10.283], [3.844, 2.363, 2.417], [11.987, 5.882, 14.078], [10.793, 10.328, 12.447], [14.062, 10.9, 10.312], [14.324, 12.942, 14.292], [6.848, 14.831, 8.111], [8.261, 0.097, 11.516], [10.57, 14.401, 14.625], [0.441, 2.932, 3.739], [5.164, 9.21, 12.161], [14.271, 5.594, 2.186], [13.259, 8.882, 4.199], [7.582, 10.451, 14.755], [7.115, 11.498, 10.805], [13.433, 0.159, 10.291], [7.259, 6.119, 13.949], [11.811, 7.319, 9.424], [3.718, 8.656, 0.551], [7.251, 9.777, 3.625], [14.876, 14.624, 5.282], [8.816, 4.947, 10.256], [9.639, 13.2, 2.412], [3.995, 5.314, 5.372], [13.702, 10.654, 6.517], [4.966, 1.23, 9.66], [4.789, 3.199, 12.012]], "Te": [[4.104, 0.9, 13.679], [7.637, 13.779, 13.721], [9.19, 13.273, 9.905], [8.707, 7.377, 11.842], [11.899, 6.541, 4.914], [12.661, 7.593, 0.902], [5.117, 3.554, 0.161], [2.818, 14.467, 6.724], [11.506, 4.256, 10.779], [0.108, 9.345, 8.304], [13.923, 6.175, 7.872], [4.495, 6.601, 13.13], [6.062, 2.872, 4.163], [5.14, 8.443, 7.757], [0.933, 8.759, 14.916], [0.375, 7.532, 3.753], [2.692, 7.603, 6.598], [0.823, 12.009, 4.823], [0.781, 0.197, 2.908], [7.016, 8.31, 1.191], [9.455, 0.563, 1.457], [13.561, 2.308, 5.308], [14.567, 13.564, 8.565], [4.332, 14.135, 11.864], [3.603, 10.062, 3.028], [1.781, 12.82, 0.563], [14.614, 5.394, 13.121], [1.968, 3.431, 6.124], [0.243, 15.281, 12.19], [13.295, 15.267, 0.239], [12.105, 3.523, 0.336], [11.563, 10.09, 8.307], [3.39, 5.791, 2.667], [13.157, 8.844, 12.338], [10.6, 1.14, 12.727], [8.729, 1.896, 8.277], [1.194, 11.226, 11.993], [8.046, 3.52, 13.275], [2.062, 3.4, 11.309], [10.089, 10.059, 3.633], [8.556, 14.068, 4.867], [12.163, 12.856, 12.26], [7.615, 6.986, 4.711], [7.048, 12.279, 1.54], [10.391, 10.284, 15.229], [13.265, 11.459, 1.098], [5.681, 3.494, 7.923], [5.343, 14.949, 5.654], [9.488, 4.11, 2.76], [12.405, 13.491, 4.587], [8.196, 11.028, 6.913], [5.234, 5.548, 9.803], [9.584, 6.374, 7.888], [5.152, 15.193, 1.9], [1.049, 2.611, 0.061], [1.503, 7.392, 11.094], [4.293, 10.922, 14.256], [11.01, 0.325, 7.705], [8.044, 9.337, 9.176], [9.256, 3.296, 5.48], [14.556, 2.618, 9.431], [4.997, 12.386, 9.042]]}}, "notes_on_the_results": {"why_null": "Values of hse06_gap_between_levels_at_gamma_ev that aren't known to be sound are left out. Values of youngs_modulus_gpa, bulk_modulus_gpa and shear_modulus_gpa that aren't known to be sound are left out."}, "run_times": ["melt and quench on a learned NEP in LAMMPS, and an anneal on PET-MAD-S 1.6, 6 runs (98 to 102 atoms): 1,410 to 1,587 s each on 4 vCPUs (AMD EPYC).", "r²SCAN+rVV10 relaxation in our DFT code, 6 runs (98 to 102 atoms): 72 to 286 s each on 8 vCPUs (AMD EPYC, Intel Xeon).", "r²SCAN optical spectrum and HSE06 levels in our DFT code, 6 runs (98 to 102 atoms): 127 to 173 s each on 16 vCPUs (AMD EPYC)."]}